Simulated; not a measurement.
{"series": "Ti*, on the clean faces of conductors", "what_changes": "the face", "about": "These values are gathered from the members' own records, and the series may have further members that aren't given here. A pair of members is compared in the methods that have both. The methods disagree on it if two put it in opposite orders, each by more than any stated margin, and it's otherwise too close to tell if one is within that margin. Signs are counted likewise. A percentage is null where the mean size is within the margin. Agreement between methods doesn't show that they're right.", "quantities": [{"quantity": "the energy of Ti(solid) → Ti*, in eV", "methods_and_checks": ["Plane-wave PAW DFT. rev-vdW-DF2 made the structures and vibrations, from starts that learned potentials proposed, and r²SCAN+rVV10, optB88-vdW and RPBE are single points on those structures. optB88-vdW is close kin to rev-vdW-DF2, so their agreement shows little, and RPBE has no dispersion, so it binds large fragments too weakly. A star marks what is adsorbed. Each fragment is alone in its cell on a clean face, where a film that grows is crowded and rough. Energies are electronic, with no zero-point energy unless they say so. Against 9 binding energies of H, O and small molecules on Ru, Rh and Ir, derived from measurements, the mean absolute error was 0.33 eV (29% of the mean size) in rev-vdW-DF2, 0.49 (43%) in r²SCAN+rVV10, 0.33 (29%) in optB88-vdW and 0.29 (25%) in RPBE. In rev-vdW-DF2, all of them were too strong. RPBE's error is mostly that of NH₃ and two alkanes, which it binds too weakly or not at all. In rev-vdW-DF2, 7 differences between them of over 0.2 eV (0.61 on average) were 25% off, and 100% had the right sign. So rev-vdW-DF2 missed our pass mark (0.2 eV and 25%, with differences under 50% off and 85% right in sign). Trends between faces are barely tested. No measured case had a halogen, a precursor or a large ligand, or was on Mo or a compound."], "members": [{"member": "Al₃Ti(110)", "rev-vdW-DF2": 0.8, "r²SCAN+rVV10": 0.58, "optB88-vdW": 0.79, "RPBE": 0.67}, {"member": "C49-TiSi₂(021)", "rev-vdW-DF2": -0.47, "r²SCAN+rVV10": -0.6, "optB88-vdW": -0.43, "RPBE": -0.49}, {"member": "C54-TiSi₂(111)", "rev-vdW-DF2": -0.23, "r²SCAN+rVV10": -0.38, "optB88-vdW": -0.22, "RPBE": -0.28}, {"member": "C54-TiSi₂(131)", "rev-vdW-DF2": 0.28, "r²SCAN+rVV10": 0.21, "optB88-vdW": 0.27, "RPBE": 0.27}, {"member": "TiN(100)", "rev-vdW-DF2": 2.1, "r²SCAN+rVV10": 2.35, "optB88-vdW": 2.06, "RPBE": 2.4}, {"member": "TiSi(210)", "rev-vdW-DF2": 1.12, "r²SCAN+rVV10": 0.99, "optB88-vdW": 1.12, "RPBE": 1.08}, {"member": "Ti₅Si₃(0001)", "note": "It has no spin in r²SCAN+rVV10, which would make the slab a stronger magnet. Its energy includes rev-vdW-DF2's change with spin less the clean slab's, of -0.09 eV.", "rev-vdW-DF2": 0.0, "r²SCAN+rVV10": 0.03, "optB88-vdW": 0.03, "RPBE": -0.03}, {"member": "γ-TiAl(110)", "note": "It has a moment, but r²SCAN+rVV10 would make the whole slab a magnet. So that method ran without spin, and its energy includes rev-vdW-DF2's change with spin, of -0.03 eV.", "rev-vdW-DF2": 0.58, "r²SCAN+rVV10": 0.61, "optB88-vdW": 0.57, "RPBE": 0.46}], "agreement": {"margin": 0.05, "all methods but RPBE": {"on_each_member's_sign": {"agree": 7, "disagree": 0, "too_close_to_tell": 1}, "on_each_pair's_order": {"agree": 27, "disagree": 0, "too_close_to_tell": 1}}, "all methods": {"on_each_member's_sign": {"agree": 7, "disagree": 0, "too_close_to_tell": 1}, "on_each_pair's_order": {"agree": 27, "disagree": 0, "too_close_to_tell": 1}}, "r²SCAN+rVV10 against rev-vdW-DF2": {"on_each_member's_sign": {"agree": 7, "disagree": 0, "too_close_to_tell": 1}, "on_each_pair's_order": {"agree": 27, "disagree": 0, "too_close_to_tell": 1}, "mean_difference": -0.0488, "mean_absolute_difference_as_percent_of_the_mean_size": 18.1, "mean_absolute_difference_in_changes_between_members_as_percent_of_their_mean_size": 17.2}, "optB88-vdW against rev-vdW-DF2": {"on_each_member's_sign": {"agree": 7, "disagree": 0, "too_close_to_tell": 1}, "on_each_pair's_order": {"agree": 28, "disagree": 0}, "mean_difference": 0.00125, "mean_absolute_difference_as_percent_of_the_mean_size": 2.7, "mean_absolute_difference_in_changes_between_members_as_percent_of_their_mean_size": 3.0}, "RPBE against rev-vdW-DF2": {"on_each_member's_sign": {"agree": 7, "disagree": 0, "too_close_to_tell": 1}, "on_each_pair's_order": {"agree": 28, "disagree": 0}, "mean_difference": -0.0125, "mean_absolute_difference_as_percent_of_the_mean_size": 12.5, "mean_absolute_difference_in_changes_between_members_as_percent_of_their_mean_size": 13.3}}}]}